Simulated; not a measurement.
{"formula": "Y3AgAl3Sn2", "space_group": "P-62m", "property": "orbital make-up of the electronic states", "method": {"name": "r²SCAN, with Löwdin's projections of the states", "program": "our DFT code", "known_error": "In our tests on 61 crystals, our DFT code and VASP agreed within 0.05 eV on a centre and 1 point on a share nine times in ten, but another choice of orbitals often changes a share by 10 to 60% of itself, and typically moves a centre by 0.1 eV, or by 0.3 for an early metal's d and 0.7 for a metal's p."}, "notes": ["Our DFT code projects the states on free atoms' orbitals, made orthogonal by Löwdin's method, and our own script averages over energy, so counts and shares are approximate.", "A shell's centre is the mean energy of the middle 80% of its filled states, over all its element's atoms, and its marks are the means around their 10% and 90% points. Its count includes its share of the bonds, so a formally empty shell has one too.", "Energies are from the Fermi level, and states are counted down to −12 eV, or −17 for Y 4d, Al 3p, Sn 5s and Sn 5p. A shell may have gaps between its marks, so its centre is a mean and needn't be a level. Weight in a distant band can pull a mark far out, and the centre too.", "Densities of states are of both spins, and are converged to about 5%, except beside narrow peaks and in dips. Those at the Fermi level are averaged over about 0.1 eV, so beside a steep edge they take in its tail.", "The rest of the states lies in shells that aren't named, such as most elements' outer s, or in no orbital, as between the atoms. Most metals' empty p shells aren't projected on, so their neighbours' counts and shares take in part of that weight.", "The d shell of Y is wide enough to take in part of the neighbours' states, so its weight in the filled states and at the Fermi level can be too high.", "These states are calculated without spin–orbit coupling, which would split Sn 5p."], "values": {"filled_shells": {"Y 4d": {"electrons_per_atom": 2.2, "centre_eV": -2.37, "lower_mark_eV": -6.7, "upper_mark_eV": -0.3}, "Ag 4d": {"electrons_per_atom": 9.7, "centre_eV": -6.1, "lower_mark_eV": -6.6, "upper_mark_eV": -5.2}, "Al 3p": {"electrons_per_atom": 2.3, "centre_eV": -3.36, "lower_mark_eV": -7.7, "upper_mark_eV": -0.9}, "Sn 5s": {"electrons_per_atom": 1.2, "centre_eV": -8.11, "lower_mark_eV": -9.4, "upper_mark_eV": -4.2}, "Sn 5p": {"electrons_per_atom": 3.0, "centre_eV": -2.93, "lower_mark_eV": -5.6, "upper_mark_eV": -1.2}}, "states_at_the_fermi_level_per_eV_per_atom": 0.38, "mean_states_per_eV_per_atom_in_ranges_from_the_fermi_level": {"−1.5 to 0 eV": 0.36, "−0.3 to 0 eV": 0.44, "0 to 0.3 eV": 0.37, "0 to 1.5 eV": 0.52}, "shares_at_the_fermi_level_percent": {"Y 4d": 53, "Al 3p": 18, "Sn 5p": 14, "Ag 4d": 3, "Sn 5s": 1, "the rest": 11}, "states_at_the_fermi_level_per_eV_per_atom_of_its_element": {"Y 4d": 0.61, "Ag 4d": 0.092, "Al 3p": 0.2, "Sn 5s": 0.019, "Sn 5p": 0.24}}, "structure": {"cell": {"a": 7.303, "c": 4.389}, "sites": [["Y", "3f", 0.4014, 0, 0], ["Ag", "1a", 0, 0, 0], ["Al", "3g", 0.7722, 0, 0.5], ["Sn", "2d", "1/3", "2/3", 0.5]], "relaxed_in": "r²SCAN", "starting_structure": "a calculated one from the Alexandria database"}, "ground_state": {"method": "r²SCAN", "program": "our DFT code", "energy_above_hull_meV_per_atom": 36, "magnetic_order": "none"}, "notes_on_the_results": {"notes": ["Within 1.5 eV of the Fermi level the density of states, per eV and atom and averaged over about 0.1 eV, is highest (0.99) at +1.20 eV. Within 1.5 eV of the Fermi level it is lowest (0.18) at −0.95 eV."]}, "run_times": {"this_property": ["Our DFT code, r²SCAN single point with density of states (9 atoms, 288 k-points, 1,815-point k-mesh for the density of states): 18 s on 16 vCPUs (Intel Xeon)."]}}